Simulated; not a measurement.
{"property": "core-level binding energies and their shifts (XPS)", "molecule": "WCl6", "molecule_name": "tungsten hexachloride", "structure_from": "One conformer of a single free molecule, which r²SCAN+rVV10 in our DFT code relaxed from the learned potential OrbMol's. Some such vapours are largely dimers, and some of these compounds may never have been made.", "series": ["Core levels of compounds of W, as free molecules, changing the ligands"], "definition": "A binding energy is the energy that takes one electron out of that atom's core shell, with the other electrons relaxed and the nuclei held, as in the main line of an X-ray photoelectron spectrum (XPS). It counts from the vacuum level. A shift is this line less the other, so that a positive one is a higher binding energy. Its initial-state part is the change in the depth of the shell's Kohn–Sham level without a hole, and its final-state part is the rest, which is negative where the hole is better screened. Satellites, multiplets and vibrations are left out.", "method": "Plane-wave PAW DFT in VASP 6.6.1, in r²SCAN, HSE06, RPBE and PBEsol, all on that one structure, with a cutoff of 450 eV, real-space projectors, Gaussian smearing of 0.05 eV and a cube 15 Å wide, with the Coulomb kernel cut off. The PAW files are W_sv_GW and Cl_GW. Each energy is the difference of two self-consistent total energies, with and without the hole (ΔSCF). The hole is spherical and has no spin, and the rest of the core is frozen. The runs have no spin. The electron leaves the molecule. With a hole the bands' fillings are held, with few or no empty bands, so VASP's warnings of too few bands and of their order are expected. The energy is minimised until a step gains under 3 meV, or for at most 40 steps (twice, if those still gain over 30), in PBEsol from the ground state's orbitals, and then in each other functional from the last one's. That aims at the state which grows out of the ground state, though where the hole pulls an empty level down, electrons can drift into it. Charges are Bader's, from critic2, and count the hole's own. They're only a rough guide to a shift, since a hole makes its atom's basin swell, and the border between two atoms of one element moves easily.", "scale": "The calculation gives only differences, so each functional is made to match one measured line of each element, which no shift depends on: W 4f7/2 at 31.4 eV from the Fermi level in tungsten (as given by the X-Ray Data Booklet), with HSE06 made to match r²SCAN on a smaller cell of it; Cl 2p3/2 at 207.39 eV in HCl gas (as given by Beach, 1985).", "known_errors": "Our lab check was on free molecules. r²SCAN missed 90 measured shifts between two gases or two atoms of one by 0.14 eV on average, or 7% of their mean size (HSE06 by 0.16 eV, RPBE by 0.21 eV and PBEsol by 0.17 eV), and by 0.8 at most, and had the right sign in 86 of the 86 of 0.2 eV or more. That met our own marks. It didn't cover all of this molecule's elements. A transition metal's own line in a compound is less sure: r²SCAN missed 6 measured shifts of Ti, Cr, Fe and Co between gases by 0.45 eV on average, or 18% (HSE06 by 0.30 eV). The scale of W is set in a metallic crystal, and carries over to other materials less well. On such scales r²SCAN's binding energies of gases were off from measurements by -0.1 to +0.1 eV for Sn, -1.2 to -0.3 eV for Ti, -1.1 to -0.3 eV for Cr, +0.3 to +0.4 eV for Fe and +0.2 to +0.9 eV for Co (at most 0.3%), and no other element was tested. A distance between such a line and another element's has that error too, and shifts between like compounds should be surer. On the molecules by which we chose the PAW files, r²SCAN's shifts differed on average from those of all-electron PySCF, whose whole core relaxes, by 0.07 eV for W (1%; 4 molecules; 0.03 eV in the final-state part alone) and 0.09 eV for Cl (3%; 7 molecules; 0.03 eV in the final-state part alone). A line also depends on its structure: bonds 0.02 Å shorter moved one molecule's Hf 4f by 0.22 eV.", "second_code": "PySCF repeated the shifts on the same structures, also with a spherical hole that has no spin, but always in the line's own shell, and with the whole core relaxed. Its r²SCAN has all electrons, scalar relativity (X2C), and Dyall's triple-zeta basis, with its core functions on the hole's atom. That missed 84 of our check's measured shifts by 0.14 eV on average, or 7%, where VASP's r²SCAN missed them by 0.13.", "lines": [{"line": "W 4f7/2", "atom": "W1", "which_is": "W bonded to 6 Cl", "atoms_like_it_with_itself": 1, "bond_lengths_ang": {"Cl": [2.29, 2.29, 2.29, 2.29, 2.29, 2.29]}, "binding_energy_eV": {"r²SCAN": 43.17, "HSE06": 43.54, "RPBE": 42.65, "PBEsol": 42.62}, "shifts": [{"from": "free WF6's W bonded to 6 F", "eV": {"r²SCAN": -2.7, "HSE06": -2.9, "RPBE": -2.53, "PBEsol": -2.56}, "initial-state_part_in_r²SCAN_eV": -1.2, "final-state_part_in_r²SCAN_eV": -1.5}], "that_shift_in_PySCF": {"eV": {"r²SCAN": -2.75}}, "in_r²SCAN": {"bader_charge_without_and_with_the_hole_e": [2.5, 2.13]}}, {"line": "Cl 2p3/2", "atom": "Cl2", "which_is": "Cl bonded to W", "atoms_like_it_with_itself": 6, "bond_lengths_ang": {"W": [2.29]}, "binding_energy_eV": {"r²SCAN": 205.69, "HSE06": 205.73, "RPBE": 205.58, "PBEsol": 205.69}, "shifts": [{"from": "free HCl's Cl bonded to H", "eV": {"r²SCAN": -1.7, "HSE06": -1.66, "RPBE": -1.81, "PBEsol": -1.7}, "initial-state_part_in_r²SCAN_eV": 0.46, "final-state_part_in_r²SCAN_eV": -2.16}], "that_shift_in_PySCF": {"eV": {"r²SCAN": -1.66}}, "in_r²SCAN": {"bader_charge_without_and_with_the_hole_e": [-0.42, 0.11]}}], "agreement_of_the_functionals": {"shifts_whose_sign_they_agree_on": 2, "shifts_whose_sign_they_disagree_on": 0, "their_mean_span": "0.26 eV, or 12% of the shifts' mean size"}, "structure": {"about": "In Å. The atoms with lines are numbered.", "atoms": ["W1 0.00 0.00 0.00", "Cl2 2.16 0.35 0.67", "Cl -0.65 -0.16 2.19", "Cl 0.65 0.16 -2.19", "Cl 0.38 -2.26 -0.05", "Cl -2.16 -0.35 -0.67", "Cl -0.38 2.26 0.05"]}, "run_times": ["a molecule's ground state and core hole in PySCF, in r²SCAN, 2 runs (7 atoms): 163 to 258 s each on 16 vCPUs (AMD EPYC, Intel Xeon)."]}